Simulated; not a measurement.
{"formula": "BaMoO3(SeO3)", "space_group": "P2_1/c", "property": "electric field gradients and quadrupole couplings", "method": {"name": "r²SCAN", "program": "dft", "known_error": "In our tests on 74 crystals, 83 quadrupole couplings of various elements lay typically 10% from the measured ones, and within 25% four times in five, though small ones can be far off."}, "notes": ["The gradients are for atoms at rest. Vzz is the tensor's principal value of largest size. A coupling is the size of eQVzz/h, for the isotope's tabulated quadrupole moment Q (Stone, IAEA, INDC(NDS)-0833, 2021). A site's number counts its element's sites in the structure's order.", "The remaining notes are on the crystal's structure and ground state.", "In a wide-gap oxide of Ti, V, Nb, Ta, Mo or W, the gap in r²SCAN is typically 0 to 15% below the measured edge of absorption, by our tests."], "caution": "Some of these results are doubtful; see the notes after them.", "structure": {"cell": {"a": 6.274, "b": 10.217, "c": 8.399, "beta": 95.21}, "sites": [["Ba", "4e", 0.2335, 0.1906, 0.0124], ["Mo", "4e", 0.2731, 0.5793, 0.2319], ["Se", "4e", 0.2084, 0.6025, 0.8243], ["O", "4e", 0.0611, 0.0173, 0.2254], ["O", "4e", 0.0834, 0.7388, 0.7409], ["O", "4e", 0.1058, 0.6137, 0.0043], ["O", "4e", 0.3114, 0.088, 0.6982], ["O", "4e", 0.3163, 0.5894, 0.4414], ["O", "4e", 0.4927, 0.153, 0.3258]], "relaxed_in": "r²SCAN", "starting_structure": "a calculated one from the Materials Project"}, "values": {"sites": {"Ba": {"Vzz_1e21_V_per_m2": 4.55, "asymmetry": 0.64, "isotope": "137Ba", "quadrupole_coupling_size_MHz": 26.0, "highest_NQR_line_MHz": 13.9}, "Mo": {"Vzz_1e21_V_per_m2": 6.82, "asymmetry": 0.46, "isotope": "95Mo", "quadrupole_coupling_size_MHz": 3.63, "highest_NQR_line_MHz": 1.05}, "Se": {"Vzz_1e21_V_per_m2": -35.4, "asymmetry": 0.01}, "O1": {"Vzz_1e21_V_per_m2": 14.0, "asymmetry": 0.22, "Vzz_axis": "towards a neighbouring Se", "isotope": "17O", "quadrupole_coupling_size_MHz": 8.65, "highest_NQR_line_MHz": 2.57}, "O2": {"Vzz_1e21_V_per_m2": 13.4, "asymmetry": 0.4, "Vzz_axis": "towards a neighbouring Se", "isotope": "17O", "quadrupole_coupling_size_MHz": 8.31, "highest_NQR_line_MHz": 2.42}, "O3": {"Vzz_1e21_V_per_m2": 14.1, "asymmetry": 0.3, "Vzz_axis": "towards a neighbouring Se", "isotope": "17O", "quadrupole_coupling_size_MHz": 8.74, "highest_NQR_line_MHz": 2.58}, "O4": {"Vzz_1e21_V_per_m2": 1.69, "asymmetry": 0.9, "Vzz_axis": "at 44° to its shortest bond (to Mo)", "isotope": "17O", "quadrupole_coupling_size_MHz": 1.04, "highest_NQR_line_MHz": 0.281}, "O5": {"Vzz_1e21_V_per_m2": 2.35, "asymmetry": 0.82, "Vzz_axis": "at 54° to its shortest bond (to Mo)", "isotope": "17O", "quadrupole_coupling_size_MHz": 1.46, "highest_NQR_line_MHz": 0.397}, "O6": {"Vzz_1e21_V_per_m2": 1.68, "asymmetry": 0.04, "Vzz_axis": "at 71° to its shortest bond (to Mo)", "isotope": "17O", "quadrupole_coupling_size_MHz": 1.04, "highest_NQR_line_MHz": 0.311}}}, "ground_state": {"method": "r²SCAN", "program": "dft", "energy_above_hull_meV_per_atom": 0, "magnetic_order": "none"}, "notes_on_the_results": {"notes": ["By Löwdin's projections, O1's p orbital along the axis of Vzz holds 1.40 electrons, and the two across it 1.78 each on average; O2's p orbital along the axis of Vzz holds 1.40 electrons, and the two across it 1.77 each on average; O3's p orbital along the axis of Vzz holds 1.40 electrons, and the two across it 1.78 each on average. These counts move charge from anions to cations, so they compare only between sites with like neighbours, and to about 0.03 electron. In our tests such counts followed large changes of a gradient, but not always those of about 10%.", "Where the asymmetry is near 1, Vzz's sign and axis say little."]}, "run_times": {"this_property": ["r²SCAN single point with electric field gradients (36 atoms, 72 k-points): 17 s on 16 vCPUs (AMD EPYC).", "r²SCAN single point (36 atoms, 72 k-points): 25 s on 16 vCPUs (AMD EPYC).", "Together these used 11 vCPU-minutes."]}}